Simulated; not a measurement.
{"formula": "Ta3Al2C", "space_group": "P4_132", "property": "vacancy", "of": {"defect": "C vacancy", "charge": 0}, "method": {"name": "r²SCAN supercell, relaxed in a fixed cell", "program": "dft", "known_error": "In 25 pure metals the vacancy's energy was 0.3 eV from the measured one on average and up to 1.1 eV off; no alloy or metallic compound was checked, and of magnetic compounds only two oxides, whose O vacancies were 0.3 and 0.9 eV too high."}, "notes": ["It is in a supercell of 48 atoms that repeats every 10.0 Å.", "In the compound the chemical potential of C is at most its element's, and wherever it is lower, the vacancy costs less by as much.", "The values leave out spin–orbit coupling."], "structure": {"cell": {"a": 7.059}, "sites": [["Ta", "12d", 0.125, 0.2049, 0.4549], ["Al", "8c", 0.0704, 0.0704, 0.0704], ["C", "4a", 0.375, 0.375, 0.375]], "relaxed_in": "r²SCAN", "starting_structure": "a calculated one from the Materials Project"}, "values": {"formation_energy_with_its_atom_put_in_its_element_eV": 1.84, "the_same_with_no_atom_moved_eV": 1.92, "element_as": "graphite (space group P6_3/mmc)", "change_of_net_moment_muB": 0.0}, "ground_state": {"method": "r²SCAN", "program": "dft", "energy_above_hull_meV_per_atom": 0, "magnetic_order": "none"}, "notes_on_the_results": {"notes": ["Relaxing moves the nearest atoms: 6 Ta by 0.01 Å inwards on average.", "A learned potential (PET-OMat) gave DFT its first guess, and found no other low minimum by pushing the atoms around this vacancy."]}, "run_times": {"this_property": ["The learned potential PET-OMat, relaxations of a supercell with a vacancy (47 atoms, 1 defect position): 36 s on 16 vCPUs (AMD EPYC).", "r²SCAN relaxation in a fixed cell, 2 runs (3×3×3 k-mesh): 17 s (48 atoms, 4 steps) and 20 s (47 atoms, 6 steps) on 16 vCPUs (AMD EPYC).", "r²SCAN single point, 4 runs: from 13 s (24 atoms, 432 k-points) to 39 s (47 atoms, 6×6×6 k-mesh) on 16 vCPUs, summing to 1.8 min.", "r²SCAN single point, 2 runs: 13 s (24 atoms, 54 k-points) and 23 s (47 atoms, 3×3×3 k-mesh) on 4 vCPUs (AMD EPYC).", "Together these used 51 vCPU-minutes.", "Its runs, timed or not, include those on the perfect crystal, but not any shared ones behind its element's energy."]}}